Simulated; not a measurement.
{"formula": "MgGaRhO4", "space_group": "P4_122", "property": "band gap", "method": {"name": "HSE06, without phonons or spin–orbit coupling, but for the values that name the coupling", "program": "dft", "known_error": "In our tests on 13 compounds of Ru, Rh or Os without moments, to which it gave under 2.3 eV, HSE06's gap was always wider than the measured one, by 0.35 eV on average."}, "notes": ["If this gap lies between the filled and the empty d levels of Rh, excitations within that shell can absorb light far below it."], "caution": "The crystal's structure or ground state is in some doubt; see the notes after the results.", "structure": {"cell": {"a": 5.971, "c": 8.437}, "sites": [["Mg", "4c", 0.2539, 0.2539, 0.375], ["Ga", "4a", 0, 0.2421, 0], ["Rh", "4b", 0.5, 0.2419, 0], ["O", "8d", 0.0144, 0.2426, 0.7632], ["O", "8d", 0.2429, 0.47, 0.992]], "relaxed_in": "r²SCAN", "starting_structure": "a calculated one from the Open Quantum Materials Database"}, "values": {"band_gap_eV": 3.73, "gap_type": "direct", "valence_top_at": "M", "conduction_bottom_at": "M", "least_direct_gap_eV": 3.73, "band_gap_with_spin_orbit_eV": 3.72}, "ground_state": {"method": "r²SCAN", "program": "dft", "energy_above_hull_meV_per_atom": 9, "band_gap_eV": 2.14, "magnetic_order": "none"}, "notes_on_the_results": {"notes": ["The gap with spin–orbit coupling is HSE06's, less the 0.01 eV that the coupling takes from the gap in r²SCAN on this structure.", "The remaining notes are on the crystal's structure and ground state.", "The crystal lies 9 meV per atom above another structure of this formula, one from OQMD in space group P4_122 too but with its atoms arranged differently."]}, "run_times": {"this_property": ["HSE06 single point with band energies (28 atoms, 32 k-points, bands at 1 k-point): 39 s on 16 vCPUs (AMD EPYC).", "r²SCAN+SOC single point with band energies (28 atoms, 36 k-points, with a search for the band edges over many further k-points): 82 s on 16 vCPUs (AMD EPYC).", "Together these used 32 vCPU-minutes.", "Of these, the runs added for a study of the band edges with spin–orbit coupling (methods run: r²SCAN+SOC) used 22 vCPU-minutes.", "A calculation may also rest on runs that weren't added for it."]}}